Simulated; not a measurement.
{"formula": "SrPdF4", "space_group": "I4/mcm", "property": "Seebeck coefficient against doping and temperature", "of": {"carriers": "holes"}, "method": {"name": "Boltzmann equation at a constant relaxation time, on r²SCAN's bands with spin–orbit coupling", "program": "The DFT code and BoltzTraP2 26.3.1"}, "notes": ["Each mass is that of one parabolic band with as many holes and the same conductivity or Seebeck coefficient.", "The values without an axis are for grains of all orientations side by side.", "While one sign of carrier conducts, the coefficient depends on how the relaxation time changes with energy, and not on its length. The second set of values has scattering in proportion to the density of states, which in doped crystals missed measurements by more, nearly always falling short, and sometimes had the wrong sign.", "Doping only moves the Fermi level in the static crystal's bands, which is crude at 10²¹ per cm³. Phonon drag and polarons are left out, and whether the crystal can be so doped or so heated isn't calculated.", "The remaining notes are on the crystal's structure and ground state.", "In our tests on compounds of Rh, Ir, Pd, Pt or Au with oxygen or a halogen, the gap in r²SCAN was typically 30 to 50% narrower than HSE06's, which may itself be too wide."], "caution": "Some of these results are doubtful; see the notes after them.", "structure": {"cell": {"a": 5.826, "c": 10.68}, "sites": [["Sr", "4a", 0, 0, 0.25], ["Pd", "4d", 0, 0.5, 0], ["F", "16l", 0.1699, 0.6699, 0.1318]], "relaxed_in": "r²SCAN", "starting_structure": "a calculated one from the Materials Project"}, "values": {"net_doping_per_cm3": [1e+18, 1e+19, 1e+20, 1e+21], "seebeck_coefficient_microvolt_per_K": {"300 K": [806, 607, 409, 212], "600 K": [841, 642, 444, 242], "900 K": [653, 650, 454, 252]}, "seebeck_coefficient_with_scattering_by_density_of_states_microvolt_per_K": {"300 K": [746, 547, 349, 155], "600 K": [809, 611, 412, 212], "900 K": [79, 620, 433, 232]}, "seebeck_coefficient_by_axis_microvolt_per_K": {"a": {"300 K": [809, 611, 413, 216], "600 K": [842, 644, 445, 244], "900 K": [731, 652, 454, 253]}, "c": {"300 K": [798, 599, 401, 204], "600 K": [837, 639, 440, 240], "900 K": [500, 646, 452, 250]}}, "conductivity_over_relaxation_time_1e18_per_ohm_m_s": {"300 K": [0.0016, 0.016, 0.16, 1.4], "600 K": [0.00074, 0.0074, 0.073, 0.69], "900 K": [0.00052, 0.0047, 0.047, 0.44]}, "conductivity_over_relaxation_time_by_axis_1e18_per_ohm_m_s": {"a": {"300 K": [0.0016, 0.016, 0.16, 1.4], "600 K": [0.00076, 0.0076, 0.075, 0.71], "900 K": [0.00052, 0.0049, 0.048, 0.46]}, "c": {"300 K": [0.0015, 0.015, 0.15, 1.4], "600 K": [0.00069, 0.0069, 0.069, 0.64], "900 K": [0.00053, 0.0044, 0.043, 0.41]}}, "undoped_seebeck_coefficient_microvolt_per_K": {"900 K": -878}, "undoped_seebeck_coefficient_with_scattering_by_density_of_states_microvolt_per_K": {"900 K": -930}, "undoped_seebeck_coefficient_by_axis_microvolt_per_K": {"a": {"900 K": -790}, "c": {"900 K": -943}}, "undoped_conductivity_over_relaxation_time_1e18_per_ohm_m_s": {"900 K": 0.00063}, "undoped_conductivity_over_relaxation_time_by_axis_1e18_per_ohm_m_s": {"a": {"900 K": 0.0004}, "c": {"900 K": 0.0011}}, "undoped_carriers_of_each_sign_per_cm3": {"900 K": 8.5e+16}, "fermi_level_below_the_valence_band_top_eV": {"300 K": [-0.19, -0.13, -0.07, -0.01], "600 K": [-0.44, -0.33, -0.21, -0.08], "900 K": [-0.7, -0.52, -0.34, -0.16]}, "conductivity_mass_in_electron_masses": {"300 K": [18, 18, 18, 20], "600 K": [38, 38, 39, 41], "900 K": [60, 60, 60, 64]}, "seebeck_mass_in_electron_masses": {"300 K": [11, 11, 11, 11], "600 K": [7.4, 7.3, 7.3, 6.9], "900 K": [5.3, 5.3, 5.3, 5.0]}, "highest_power_factor_over_relaxation_time_1e10_W_per_m_K2_s": {"300 K": 6.3, "600 K": 4.0, "900 K": 2.8}, "doping_at_that_power_factor_per_cm3": {"300 K": 1e+21, "600 K": 1e+21, "900 K": 1e+21}, "seebeck_coefficient_at_that_power_factor_microvolt_per_K": {"300 K": 212, "600 K": 242, "900 K": 252}, "gap_of_these_bands_eV": 1.65}, "ground_state": {"method": "r²SCAN", "program": "dft", "energy_above_hull_meV_per_atom": 0, "magnetic_order": "none"}, "notes_on_the_results": {"notes": ["The undoped crystal's own electrons and holes change the coefficient by 10 μV/K or more up to 10¹⁸ per cm³ at 900 K, and the second set's often at heavier doping and lower temperature too. Those values hang on the gap, and on giving electrons and holes the same relaxation time. r²SCAN usually makes a gap too narrow. HSE06 gives these bands a gap of 3.58 eV.", "The holes are so heavy that they may hop rather than move in bands, which the calculation assumes.", "The bands have a gap of 1.65 eV, against a gap of 1.68 eV without spin–orbit coupling.", "Within 0.3 eV of their top, the valence bands have maxima at the zone-boundary point k = (0.5, 0.5, 0) (2 valleys), at the zone-boundary point k = (0, 0, 1) (one valley, 0.01 eV lower) and at the zone-boundary point k = (0, 0, 1) (one valley, 0.05 eV lower). Here k is in the reciprocal axes of the conventional cell. Valleys with a barrier of under 15 meV between them count as one. Where two bands cross, the interpolation can make the crossing look like a valley.", "The sums count the calculated bands' states within 1.2 eV of the band edges, with BoltzTraP2's limit on the Fermi function's argument (fd._FD_XMAX) set to 60. For the second set, our script finds the mean squared velocity at each energy in bins of 0.005 meV, on up to eight randomly shifted k-meshes.", "BoltzTraP2 interpolated the bands from 75 k-points that symmetry leaves distinct, and misses further points near the edges by about 1 meV. As a check, the sums were repeated with those further points in the interpolation, with other random shifts. That changes the given tables of Seebeck coefficients and conductivities by 4% or less, with a coefficient's size taken as at least 86 μV/K and at most 500.", "The undoped values hang on the gap, and the coefficient above all on the assumption that electrons and holes have the same relaxation time. At 900 K they hold only for a perfect crystal, since a real one's defects can outnumber so few carriers. At 300 and 600 K so few carriers cross the gap that they aren't given.", "The highest power factor is sought among the dopings of 10¹⁷ to 10²¹ per cm³ that give the coefficient the carriers' own sign, and leave the Fermi level within 0.5 eV of the gap. At 300, 600 and 900 K it is still rising at one of those limits."], "on_the_method": {"known_error": "In our only tests with gaps over 1 eV in r²SCAN, on three oxides and TiCoSb, whose gaps reach 2.2 eV, it fell short of all 14 measured coefficients, typically by a third."}}, "run_times": {"this_property": ["r²SCAN+SOC single point with band energies, 2 runs (12 atoms, 75 k-points): 14 s (bands at 27 k-points) and 14 s (bands at 76 k-points) on 16 vCPUs (AMD EPYC).", "BoltzTraP2, band interpolation and Boltzmann transport, 2 runs (12 atoms, 10 bands): 15 s (75 irreducible k-points) and 17 s (103 irreducible k-points) on 4 vCPUs (AMD EPYC).", "BoltzTraP2, band interpolation and search for valleys (12 atoms, 10 bands, 75 irreducible k-points): 2 s on 4 vCPUs (AMD EPYC).", "Together these used 9.7 vCPU-minutes."]}}